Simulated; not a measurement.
{"material": "amorphous Ti₆₈Nb₃₂ oxide", "family": "optical oxide films and glasses", "design": {"base": "Ti", "second": "Nb", "second_percent": 32, "third": null, "third_percent": 0, "fourth": null, "fourth_percent": 0}, "nominal_atomic_percent": {"Nb": 10.13, "O": 68.35, "Ti": 21.52}, "method": "One cell of this glass, which learned potentials quenched from the melt and DFT then relaxed. One cell's values scatter about the glass's. Springs kept the hot anions from pairing. So fast a quench leaves more disorder than a real glass has, and the composition may really crystallise or unmix. VASP then calculated the cells in r²SCAN+rVV10 at one k-point, without spin. A cell counts as relaxed if no force is over 0.15 eV/Å. A learned potential proposes how the ions follow a strain or a field, and directions in which it slides are pinned. That can leave one cell's modulus a fifth too high. The moduli are Voigt's averages, an upper bound. Neighbours are counted within 1.32 times the cation's usual distance to its three nearest anions, and their means are over the cations. The mean bond length averages each kind of bond's median. The formation energy is from the elements' crystals and molecules, whose runs had their own cutoff and k-meshes, with no correction. The electrons' responses are plain r²SCAN's. The spectrum is of independent electrons on a finer mesh, with the empty bands raised by HSE06's shift. Tauc's line is fitted where α is 30,000 to 200,000 per cm, and no gap is given where it ends well below the cells' lowest transitions. The index is at 633 nm, from ε∞ in a finite field, with that spectrum's dispersion.", "check_against_measurements": {"summary": "Against measurements on dense films and bulk glasses of oxides and oxynitrides, this method's mean error, and its root-mean-square error in a change, were: density 1% low and 5% (45 cases); Young's modulus 18% low and 21% (29 cases); index 1% high and 3% (34 cases); dielectric constant κ 3% low and 37% (76 cases); Tauc gap 13% low and 23% (31 cases, and 1 with no value). Over amorphous materials of all sorts, they were 1% high and 2% for 50 bond lengths, and 1% high and 13% for 53 coordination numbers. No formation energy or thermal conductivity was compared.", "properties": {"density": {"bar": "met", "least_change_taken_as_resolved": "12%"}, "Young's modulus": {"bar": "missed, with an error in a change of 21% (23% among films), against a bar of 11% and 64% for predicting no change", "least_change_taken_as_resolved": "26%"}, "refractive index": {"bar": "missed, with an error in a change of 4.1% among films, against a bar of 3.5% and 19% for predicting no change", "least_change_taken_as_resolved": "7%"}, "dielectric constant κ": {"bar": "missed, with an error in a change of 37% (45% among films), against a bar of 15% and 90% for predicting no change", "least_change_taken_as_resolved": "57%"}, "Tauc gap": {"bar": "missed, with an error in a change of 23%, against a bar of 9% and 39% for predicting no change", "least_change_taken_as_resolved": "26%"}, "mean bond length": {"bar": "missed, with an error in a change of 2.7% among films, against a bar of 2% and 22% for predicting no change", "least_change_taken_as_resolved": "4%"}, "mean coordination number": {"bar": "missed, with an error in a change of 13% (15% among films), against a bar of 10% and 69% for predicting no change", "least_change_taken_as_resolved": "17%"}}}, "atoms_in_the_cell": {"Nb": 10, "O": 67, "Ti": 21}, "density_g_per_cm3": 4.184, "youngs_modulus_gpa": 108.99, "mean_coordination": 5.516, "mean_bond_length_angstrom": 1.944, "formation_energy_ev_per_atom": -3.137, "static_dielectric_constant": 29.717, "refractive_index": 2.371, "tauc_gap_ev": 4.141, "bulk_modulus_gpa": 94.732, "shear_modulus_gpa": 41.655, "electronic_dielectric_constant": 5.292, "hse06_gap_between_levels_at_gamma_ev": 4.144, "failures": [], "structure_from_the_learned_potential": {"cubic_cell_side_angstrom": 10.589, "positions_angstrom": {"Nb": [[7.038, 7.335, 5.044], [0.869, 9.062, 0.823], [4.442, 9.837, 3.934], [7.521, 3.94, 5.745], [6.959, 0.453, 5.435], [2.378, 2.985, 0.136], [1.765, 7.681, 4.292], [8.828, 2.834, 2.901], [1.291, 1.1, 3.18], [7.462, 5.145, 10.281]], "O": [[9.165, 5.398, 6.513], [4.053, 5.498, 6.718], [2.021, 7.924, 10.246], [0.813, 6.762, 5.73], [2.644, 4.355, 9.202], [4.555, 4.375, 3.168], [0.702, 2.547, 9.925], [10.434, 7.305, 0.627], [8.453, 1.355, 8.966], [8.516, 6.031, 1.088], [8.525, 6.649, 9.215], [8.986, 4.091, 9.673], [0.155, 6.156, 3.306], [10.285, 1.966, 3.739], [3.308, 8.568, 4.875], [9.809, 3.886, 1.76], [6.646, 6.947, 3.23], [8.839, 4.368, 4.332], [4.958, 1.803, 1.544], [8.482, 8.744, 1.887], [8.877, 7.616, 4.818], [6.616, 3.325, 10.365], [8.499, 10.198, 4.284], [2.766, 1.784, 7.452], [3.298, 1.598, 10.039], [1.705, 8.126, 2.47], [3.77, 4.082, 0.92], [6.118, 5.687, 8.88], [1.675, 10.427, 10.5], [6.584, 10.276, 1.005], [1.508, 5.242, 0.949], [6.322, 1.32, 7.034], [7.834, 2.12, 4.966], [6.245, 0.29, 3.564], [7.493, 7.38, 7.007], [4.997, 8.752, 2.577], [6.333, 5.55, 5.4], [4.749, 0.583, 5.458], [3.948, 6.68, 1.514], [6.989, 3.336, 2.745], [3.088, 0.192, 3.114], [5.015, 3.211, 8.126], [0.531, 6.144, 8.574], [2.931, 5.949, 4.065], [6.099, 5.306, 1.105], [1.582, 1.187, 5.117], [1.843, 2.419, 1.957], [9.908, 8.547, 7.356], [5.155, 8.395, 8.171], [5.766, 0.853, 9.366], [0.983, 4.043, 5.048], [4.198, 9.402, 0.022], [7.733, 3.435, 7.471], [6.657, 7.545, 0.126], [8.557, 1.272, 1.871], [0.604, 9.231, 4.756], [2.67, 9.683, 8.11], [0.202, 0.495, 8.26], [0.418, 10.374, 2.23], [8.4, 10.358, 6.685], [9.887, 9.443, 10.265], [5.655, 3.318, 5.529], [3.558, 6.589, 9.102], [0.068, 2.952, 7.249], [3.326, 3.247, 5.559], [6.133, 8.95, 5.223], [7.791, 9.098, 9.193]], "Ti": [[1.942, 0.571, 8.771], [4.348, 5.003, 8.372], [10.298, 5.695, 1.64], [6.662, 2.246, 8.772], [6.682, 7.661, 8.599], [3.599, 8.538, 9.186], [3.129, 5.358, 2.252], [9.138, 10.166, 8.466], [5.735, 7.175, 1.673], [7.719, 10.36, 2.398], [9.569, 9.203, 5.48], [1.538, 2.624, 6.141], [5.543, 3.492, 1.687], [4.357, 4.695, 5.038], [4.498, 2.068, 6.602], [9.818, 2.686, 8.809], [1.845, 6.091, 9.765], [10.418, 5.349, 5.027], [5.081, 0.392, 0.358], [9.604, 6.743, 7.702], [8.629, 8.058, 0.247]]}}, "structure_relaxed_by_dft": {"cubic_cell_side_angstrom": 10.606, "positions_angstrom": {"Nb": [[7.071, 7.351, 5.056], [0.871, 9.076, 0.831], [4.464, 9.873, 3.947], [7.535, 3.957, 5.756], [6.982, 0.46, 5.455], [2.379, 2.996, 0.155], [1.788, 7.701, 4.296], [8.833, 2.83, 2.914], [1.295, 1.101, 3.191], [7.463, 5.168, 10.3]], "O": [[9.169, 5.404, 6.505], [4.074, 5.489, 6.739], [2.026, 7.93, 10.275], [0.824, 6.762, 5.722], [2.643, 4.361, 9.219], [4.561, 4.377, 3.169], [0.695, 2.583, 9.967], [10.456, 7.318, 0.633], [8.452, 1.358, 8.991], [8.53, 6.053, 1.077], [8.53, 6.647, 9.221], [8.969, 4.081, 9.695], [0.144, 6.153, 3.3], [10.292, 1.948, 3.736], [3.339, 8.577, 4.873], [9.805, 3.892, 1.77], [6.675, 6.963, 3.241], [8.848, 4.36, 4.34], [4.94, 1.799, 1.53], [8.495, 8.743, 1.882], [8.916, 7.635, 4.848], [6.59, 3.343, 10.385], [8.509, 10.201, 4.287], [2.781, 1.767, 7.447], [3.267, 1.605, 10.029], [1.713, 8.129, 2.475], [3.782, 4.106, 0.909], [6.115, 5.704, 8.9], [1.673, 10.439, 10.514], [6.616, 10.282, 0.982], [1.514, 5.26, 0.939], [6.338, 1.315, 7.057], [7.845, 2.122, 4.975], [6.264, 0.317, 3.57], [7.5, 7.385, 7.018], [5.057, 8.798, 2.584], [6.349, 5.561, 5.401], [4.777, 0.589, 5.467], [3.971, 6.706, 1.541], [6.99, 3.313, 2.741], [3.092, 0.19, 3.13], [5.027, 3.212, 8.129], [0.511, 6.174, 8.58], [2.945, 5.953, 4.073], [6.116, 5.319, 1.119], [1.575, 1.208, 5.128], [1.865, 2.437, 1.983], [9.91, 8.562, 7.356], [5.153, 8.413, 8.186], [5.75, 0.861, 9.39], [0.965, 4.037, 5.039], [4.205, 9.399, 0.031], [7.747, 3.425, 7.476], [6.673, 7.544, 0.11], [8.567, 1.249, 1.889], [0.629, 9.248, 4.761], [2.665, 9.697, 8.131], [0.188, 0.515, 8.297], [0.42, 10.38, 2.236], [8.442, 10.405, 6.691], [9.912, 9.448, 10.259], [5.661, 3.315, 5.521], [3.542, 6.602, 9.1], [0.098, 2.99, 7.297], [3.33, 3.252, 5.569], [6.159, 8.961, 5.222], [7.803, 9.103, 9.194]], "Ti": [[1.953, 0.579, 8.79], [4.341, 5.003, 8.401], [10.316, 5.698, 1.629], [6.664, 2.247, 8.799], [6.679, 7.673, 8.612], [3.595, 8.552, 9.209], [3.144, 5.373, 2.261], [9.152, 10.202, 8.5], [5.762, 7.201, 1.684], [7.728, 10.362, 2.413], [9.607, 9.24, 5.491], [1.544, 2.648, 6.152], [5.551, 3.488, 1.67], [4.381, 4.698, 5.048], [4.502, 2.073, 6.613], [9.841, 2.688, 8.836], [1.834, 6.106, 9.768], [10.43, 5.361, 5.027], [5.104, 0.367, 0.377], [9.596, 6.765, 7.698], [8.645, 8.067, 0.238]]}}, "run_times": ["melt and quench on the learned potential PET-MAD-S 1.6 (with VASP's single points, to correct its pressure), 6 runs (98 to 101 atoms): 5,033 to 6,999 s each on 4 vCPUs (AMD EPYC, Intel Xeon).", "r²SCAN+rVV10 relaxation in VASP, 6 runs (98 to 101 atoms): 640 to 1,915 s each on 16 vCPUs (AMD EPYC).", "r²SCAN response to a field in VASP, 4 runs (98 to 101 atoms): 1,493 to 2,691 s each on 16 vCPUs (AMD EPYC, Intel Xeon).", "r²SCAN response to a field in VASP (again, by damped steps, as the Born charges had missed their sum rule) (98 atoms): 2,204 s on 16 vCPUs (Intel Xeon).", "r²SCAN+rVV10 force constants in VASP, 4 runs (98 to 101 atoms): 825 to 1,284 s each on 16 vCPUs (AMD EPYC).", "r²SCAN+rVV10 elastic constants in VASP, 6 runs (98 to 101 atoms): 1,148 to 2,426 s each on 16 vCPUs (AMD EPYC).", "HSE06 levels in VASP, 4 runs (98 to 101 atoms): 238 to 337 s each on 16 vCPUs (AMD EPYC, Intel Xeon).", "r²SCAN optical spectrum in VASP, 4 runs (98 to 101 atoms): 577 to 1,075 s each on 16 vCPUs (AMD EPYC, Intel Xeon)."]}